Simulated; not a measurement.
{"formula": "Li8Ta2O9", "space_group": "P-1", "property": "point defect", "of": {"defect": "Li vacancy", "site": ["Li", "2i", 0.4481, 0.1237, 0.2623]}, "method": {"name": "r²SCAN supercell at one k-point, searched from several starting structures in PBEsol, corrected for its size, and set against HSE06's band edges", "program": "VASP 6.6.1, with our DFT code for the band edges and the permittivity, and pydefect 0.10.1 for the correction", "known_error": "This sort of defect wasn't checked systematically, but donors' levels deeper than 0.1 eV were 0.4 eV from measured ones on average, and anion vacancies' 0.6 eV, and localised holes were up to 0.8 eV too deep; formation energies were 0.5 eV off for Schottky and Frenkel pairs, nearly all in halides, and a like calculation of neutral oxygen vacancies was 0.8 eV off."}, "notes": ["Charges from +3 to −1 were calculated, in a supercell of 152 atoms whose images lie 8.8 Å apart. There, at one mean-value k-point, away from Γ, VASP relaxed 17 defect structures with PBEsol, and then, with r²SCAN, the best at each charge that the defect held. A relaxation stops, often at its first step in the second functional, once it is predicted to gain under 4 meV more in the first or 8 meV in the second, and that gain is counted. One that runs out of steps may have up to 50 meV left. The size correction (after Kumagai and Oba) uses a static permittivity of 15.5 to 18.0 by axis. Of three sites it is on the one that is lowest at a charge of −1, by 0.17 and 0.26 eV in PBEsol. Its other charges were started only there, and on another site its levels may differ. Of the 16 sites that Li has, only three were calculated.", "Its structure at a charge of +1 isn't described here, and may differ by bonds that are broken or made. Only the nearest neighbours are listed, so longer bonds may be left out. In such a compound of Ta, HSE06's gap may be too wide as well as too narrow, and the levels' depths err with it. The edges' error also passes into the formation energies of charged states, and of those with a shallow or localised carrier.", "The remaining notes are on the crystal's structure and ground state.", "In a wide-gap oxide of Ti, V, Nb, Ta, Mo or W, the gap in r²SCAN is typically 0 to 15% below the measured edge of absorption, by our tests."], "caution": "Some of these results are doubtful; see the notes after them.", "structure": {"cell": {"a": 5.846, "b": 8.753, "c": 15.172, "alpha": 87.21, "beta": 79.21, "gamma": 70.63}, "sites": [["Li", "2i", 0.0259, 0.1259, 0.0415], ["Li", "2i", 0.0695, 0.6217, 0.4637], ["Li", "2i", 0.0909, 0.878, 0.7354], ["Li", "2i", 0.0976, 0.4095, 0.1404], ["Li", "2i", 0.1726, 0.6242, 0.237], ["Li", "2i", 0.1753, 0.8704, 0.5369], ["Li", "2i", 0.2061, 0.3729, 0.9603], ["Li", "2i", 0.242, 0.9095, 0.3479], ["Li", "2i", 0.287, 0.6269, 0.0493], ["Li", "2i", 0.2897, 0.3757, 0.764], ["Li", "2i", 0.3292, 0.1295, 0.4459], ["Li", "2i", 0.3716, 0.8388, 0.1587], ["Li", "2i", 0.4188, 0.379, 0.5219], ["Li", "2i", 0.4405, 0.877, 0.9794], ["Li", "2i", 0.4481, 0.1237, 0.2623], ["Li", "2i", 0.4727, 0.6602, 0.6468], ["Ta", "2i", 0.0077, 0.375, 0.3487], ["Ta", "2i", 0.1403, 0.1231, 0.8558], ["Ta", "2i", 0.2427, 0.129, 0.6391], ["Ta", "2i", 0.391, 0.6254, 0.8543], ["O", "2i", 0.0223, 0.355, 0.857], ["O", "2i", 0.0361, 0.1384, 0.5549], ["O", "2i", 0.0408, 0.874, 0.2524], ["O", "2i", 0.1021, 0.3766, 0.6591], ["O", "2i", 0.1005, 0.6351, 0.9401], ["O", "2i", 0.1304, 0.1434, 0.3433], ["O", "2i", 0.1459, 0.8889, 0.0632], ["O", "2i", 0.194, 0.6238, 0.7496], ["O", "2i", 0.205, 0.3852, 0.4359], ["O", "2i", 0.2641, 0.8733, 0.8414], ["O", "2i", 0.277, 0.6128, 0.5605], ["O", "2i", 0.3088, 0.3724, 0.247], ["O", "2i", 0.3413, 0.1117, 0.9426], ["O", "2i", 0.3591, 0.8968, 0.6425], ["O", "2i", 0.4217, 0.1255, 0.7501], ["O", "2i", 0.4231, 0.3627, 0.0569], ["O", "2i", 0.4753, 0.8556, 0.441], ["O", "2i", 0.4886, 0.6056, 0.1559]], "relaxed_in": "r²SCAN", "starting_structure": "a guess, made by putting other elements into another crystal's structure, and relaxing or resizing it with learned potentials"}, "values": {"host_band_gap_eV": 5.57, "stable_charges": null, "transition_levels": [{"charges": "+2/+1", "above_valence_band_eV": null, "below_conduction_band_eV": null}, {"charges": "+1/0", "above_valence_band_eV": null, "below_conduction_band_eV": null}, {"charges": "0/-1", "above_valence_band_eV": 1.63, "below_conduction_band_eV": 3.94, "kind": "hole localised at the defect"}], "formation_energy_with_fermi_level_at_valence_band_top_eV": {"+2": 0.75, "+1": null, "0": 1.68, "-1": 3.31}, "formation_energy_with_fermi_level_in_mid_gap_eV": 0.53, "growth_for_these_energies": {"favours_the_defect": "most", "chemical_potentials_from_elements_at_0_K_eV": {"Li": -2.62}, "in_equilibrium_with": ["O₂ gas at 1000 K and 1 bar", "solid Li₃TaO₄ from the Materials Project"]}, "opposite_growth": {"chemical_potentials_from_elements_at_0_K_eV": {"Li": -0.38}, "in_equilibrium_with": ["elemental Ta", "solid Li₂O from the Materials Project"], "adds_to_formation_energy_eV": 2.24}, "unpaired_electrons": {"+2": 1, "+1": 0, "0": 1, "-1": 0}, "capture_of_a_carrier": {"charge_before": 0, "captures": "electron", "zero_phonon_line_eV": 3.94, "relaxation_energy_eV": 1.69, "mean_phonon_energy_meV": 61, "huang_rhys_factor": 27.5, "classical_barrier_to_nonradiative_capture_eV": 0.75, "emission_peak_if_radiative_eV": 2.25, "emission_width_at_300_K_eV": 0.83}}, "ground_state": {"method": "r²SCAN", "program": "our DFT code", "energy_above_hull_meV_per_atom": 0, "magnetic_order": "none"}, "notes_on_the_results": {"notes": ["Aligned by the mean electrostatic potential, HSE06's valence-band top lies 0.77 eV below r²SCAN's, and its conduction-band bottom 0.31 eV above r²SCAN's, whose gap is 4.49 eV with the supercell's settings. These values leave out spin–orbit coupling, which narrows the ground state's gap by 0.03 eV. Unless it is said below, a deep level stays put while those edges move, so its depth changes by that edge's shift.", "The charges' crossing (+2/−1) lies 0.85 eV above the valence-band top. At the level (0/−1) the hole is localised on a single O (one with 4 Li and 1 Ta neighbours). Its energy is taken from the orbital that it empties, in the distorted cell with that orbital filled, since r²SCAN would spread it out, and moves with the valence-band top from r²SCAN to HSE06.", "At a charge of −1, its 5 nearest O (at first 1.96 to 2.08 Å away) move about 0.1 Å outwards. At a charge of +2, with one unpaired electron and 74% of the atoms' spin on two O, one O atom nearby moves 1.4 Å towards the site, and then has 1 O at 1.37 Å. At a charge of 0 the defect has the localised hole. 78% of its orbital is on one O, with 10% on another O nearby. The first O's bond to Ta, of 1.89 Å, lengthens by 0.22 Å, and its 4 bonds to Li, of 1.91 to 2.04 Å, lengthen by between 0.02 and 0.22 Å.", "At a charge of 0 the defect can capture an electron from the conduction-band bottom, which frees 3.94 eV. The atoms then move, by 3.3 amu^½ Å in mass-weighted distance, and give 1.69 eV to phonons, so the emission peaks at 2.25 eV. Of that relaxation, 0.37 eV is the correction for the cell's size, mostly for the ions' polarisation beyond it. The motion and its forces are only those within the cell. By the forces that set off that motion, the phonons' mean energy is 61 meV, and so the Huang–Rhys factor is 27. That makes the band 0.76 eV wide at half its height in the cold, and 0.83 eV at 300 K. The two states' parabolas cross 0.75 eV up, which is the classical barrier to capture without light. Any error in HSE06's gap passes into these energies. Stiff modes rule the phonons' mean energy, so the Huang–Rhys factor is a lower bound. The electron is taken from its band's edge, though by this method it first traps itself in this crystal, by 0.37 eV, which would lower the zero-phonon line by as much. In our tests in GaN, this method's emission peaks were 0.15 to 0.9 eV too low.", "The closed shell at a charge of +1 came out unstable beside a stable open one, from whose structure it wasn't started. So a lower form or spin of it may have been missed, and its energy and levels aren't settled. By this method a hole also traps itself in the perfect crystal, by 0.93 eV, so no more than the rest of its depth binds it to the defect.", "These numbers aren't settled, and are only for information. The charges that came out stable are +2, 0 and −1. With the Fermi level at the valence-band top, the formation energy came out at 1.46 eV at a charge of +1. Counted from the valence-band top, the runs put the level (+2/0) at 0.47 eV.", "O₂ is taken as no richer than at 1000 K and 1 bar, and all else is at 0 K. With the Fermi level less than 2.25 eV below the conduction-band bottom its energy is below zero, so it would form until it had pushed the Fermi level back."]}, "run_times": {"this_property": ["Our DFT code, r²SCAN single point (76 atoms, 16 k-points): 16 s on 16 vCPUs (AMD EPYC).", "Our DFT code, HSE06 single point with band energies (76 atoms, 12 k-points, bands at 6 k-points): 6.6 min on 32 vCPUs (AMD EPYC).", "Our DFT code, r²SCAN single point with band energies (76 atoms, 30 k-points, bands at 4 k-points): 20 s on 16 vCPUs (AMD EPYC).", "Our DFT code, r²SCAN DFPT Γ-point phonons, permittivity and Born charges with their ground state (76 atoms, 16 k-points, further k-points of its own for the field's response): 7.3 min on 16 vCPUs (AMD EPYC).", "pydefect, finite-size charge corrections, 27 runs: 2 to 11 s each on 4 vCPUs, summing to 1.8 min.", "Its runs, timed or not, include those on the perfect crystal, and any on an element, but not those behind its hull of competing phases."]}}